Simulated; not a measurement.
{"formula": "Y5Co2In4", "space_group": "Pbam", "property": "Bader charges", "method": {"name": "r²SCAN, with Bader's analysis of the density", "program": "our DFT code", "known_error": "In our tests on over 100 crystals, our DFT code's and VASP's mean charges of an element differed by 0.01 e in the median, and by about 0.3 e at most, in perchlorates, where our DFT code's match a calculation with all the electrons."}, "notes": ["Sites are numbered by element in the order of the structure's list, and are given only where an element's atoms differ by 0.05 e or more.", "A range is over the atoms of one site, which the magnetic order or its distortion makes unlike.", "A Bader charge is not an oxidation state: in a salt it's usually smaller, and in an alloy it also counts how the atoms share the space.", "Our own script averages the atoms' charges, and gives any maximum of the density on a bond between two like atoms of a non-metal or metalloid to those atoms.", "Electrons between the atoms, as in an electride, count as an atom's unless the density has a maximum there.", "The remaining notes are on the crystal's structure and ground state.", "r²SCAN puts the magnetic metals Cr, Fe and Co too low in energy beside many of their compounds, so one that has been made can seem unstable, most of all where that element is among its competing phases.", "r²SCAN can give a metal moments that are too large, or that the real one lacks, and can choose the wrong order."], "caution": "The crystal's structure or ground state is in some doubt; see the notes after the results.", "structure": {"cell": {"a": 7.973, "b": 18.033, "c": 3.603}, "sites": [["Y", "2a", 0, 0, 0], ["Y", "4g", 0.1165, 0.4128, 0], ["Y", "4g", 0.2431, 0.2198, 0], ["Co", "4h", 0.0216, 0.3028, 0.5], ["In", "4h", 0.076, 0.8473, 0.5], ["In", "4h", 0.2057, 0.5697, 0.5]], "relaxed_in": "r²SCAN", "starting_structure": "a guess, made by putting other elements into another crystal's structure, and relaxing or resizing it with learned potentials"}, "values": {"mean_charges_e": {"Y": 1.46, "Co": -1.33, "In": -1.15}, "charges_of_unlike_sites_e": {"Y1": 1.4, "Y2": 1.42, "Y3": 1.52, "Co": {"from": -1.39, "to": -1.28}, "In1": -1.06, "In2": -1.25}, "mean_basin_volumes_Å3": {"Y": 17.3, "Co": 22.4, "In": 31.9}}, "ground_state": {"method": "r²SCAN", "program": "our DFT code", "energy_above_hull_meV_per_atom": 24, "magnetic_order": "antiferromagnetic"}, "notes_on_the_results": {"notes": ["The remaining notes are on the crystal's structure and ground state.", "In its magnetic order, a distortion shifts atoms by up to 0.03 Å, which is averaged out in the structure that is given."]}, "run_times": {"this_property": ["Our DFT code, r²SCAN single point with Bader charges (44 atoms, 80 k-points, spin-polarised): 19 min on 16 vCPUs (Intel Xeon)."]}}